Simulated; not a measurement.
{"material": "amorphous SiO₂/largely crystalline HfO₂ with an oxide layer of 75% V and 25% La", "family": "dipole layers between amorphous silica and largely crystalline hafnia", "design": {"dopant": "La", "codopant": "V", "share": 75}, "added_cations_1e14_per_cm2": {"La": 1.81, "V": 5.44}, "method": "Learned potentials made this structure. NEP89 quenched the two films, and PET-MAD relaxed them, and then, with every mass set to 25 u, melted the middle of the stack at 5000 K, held it at 3200 K for 4.5 ps, cooled it to 1400 K in 9 ps and then to 100 K, and relaxed it. r²SCAN at 500 eV (PAW, Γ point, dipole correction) then relaxed it for up to 12 steps, towards 0.12 eV/Å. Atoms tagged 0 stayed where the potentials put them, and those tagged 2 moved as one body. The undoped stacks' and crystalline oxides' values were calculated beforehand in the DFT code, with the same PAW files. A threshold shift is the vacuum step of a blank, which is the same stack with a layer of HfO₂, less this stack's.", "check_against_measurements": "This method missed its check: for six elements, differences between mean shifts were 0.32 V off, where 0.25 was allowed and predicting no change gives 0.44. That supports a large change's direction, and not its size. The other quantities are unchecked. No measured shift was compared for V.", "limits": "There is no silicon channel, gate metal or fixed charge, and the layer was put at the interface by hand. The potentials have no explicit long-range electrostatics. PET-MAD's energies favour large dipoles more than r²SCAN's do, so it probably exaggerates differences between layers. The slab's free faces can set its gap. The melt's height is fixed by an assumed volume for each oxide, which the added thickness mostly repeats.", "note": "This is one small glass. Its step scatters from glass to glass by 0.6 to 1.2 V, depending on the layer, so only the mean of many is a prediction. A state's shares are as the DFT code divides it among the atoms, and another division would give other shares.", "zero_of_the_shifts": "The blank only adds HfO₂ to HfO₂, which should shift nothing, yet its vacuum step lies 0.26 ± 0.05 V from that of the stack with no layer, for an unknown cause. So the zero of these shifts is unsure by about that much, and those from the blank were mostly more negative than the measured ones.", "threshold_shift_of_all_cells_V": {"mean": -0.343, "standard_error": 0.073, "cells": 127, "mean_from_the_stack_with_no_layer": -0.077}, "r2SCAN": {"vacuum_step_hafnia_less_silica_eV": -0.25, "slab_gap_eV": 1.387, "highest_filled_state_shares": {"O": 0.96, "Si": 0.0, "Hf": 0.04, "V": 0.0, "La": 0.0}, "lowest_empty_state_shares": {"O": 0.29, "Si": 0.0, "Hf": 0.0, "V": 0.7, "La": 0.0}, "threshold_shift_V": -0.297, "largest_force_left_eV_per_angstrom": 0.114, "dopants": {"La": {"effective_coordination_number": 5.19, "oxygen_bond_angstrom": 2.409, "share_of_its_oxygens_on_Si": 0.55, "share_of_its_oxygens_on_Hf": 0.27}, "V": {"effective_coordination_number": 3.87, "oxygen_bond_angstrom": 1.724, "share_of_its_oxygens_on_Si": 0.19, "share_of_its_oxygens_on_Hf": 0.52}}, "Si_O_Si_bridges": 42, "oxygens_on_one_Si": 12, "O_O_bonds": 0}, "structure_from_the_learned_potentials": {"cell_angstrom": [10.5, 10.5, 30.0], "elements": "O O Si Si O O O O O Si O O O Si Si Si O O Si O Si O O Si O Si O Si O O O O O O O Si Si O Si O Si Si Si O O O Si Si O Si O O O O Si O O Si O O O O O O Si O O O O O Si O Hf O O O O Hf Hf Hf O O O O O Hf O Hf O Hf O O O O Hf Hf O O Hf O O O Hf Hf Hf O O O O Hf O O Hf O O Hf Hf O O O O O O O O Hf O Hf O O O O Hf O O O Hf Hf O Hf O O Hf O O O O O O V O O La O O V O O O O O V O V V V La O O O", "tags": "01011100010100111110101100111011011000000010000101000001101110110101001122121222111121212111222212121112122211222112112212211112111212212221121211111111111111111111111111", "positions_angstrom": [[4.548, 9.423, 6.305], [9.76, 3.706, 9.302], [1.286, 8.733, 8.914], [1.825, 2.007, 9.83], [7.699, 2.338, 14.056], [3.336, 1.653, 10.54], [8.358, 1.677, 8.475], [8.595, 7.397, 7.768], [8.01, 4.345, 7.58], [4.464, 5.49, 10.109], [7.079, 8.586, 5.815], [0.984, 1.299, 10.986], [4.397, 6.359, 8.692], [4.321, 5.8, 7.195], [3.146, 0.127, 14.258], [6.392, 7.599, 17.07], [9.14, 9.025, 10.052], [7.887, 4.405, 11.043], [9.459, 4.099, 10.806], [0.946, 1.65, 8.457], [9.314, 7.591, 9.224], [2.76, 8.645, 8.226], [5.943, 1.455, 9.73], [0.104, 3.431, 13.145], [8.089, 6.135, 5.589], [7.242, 4.876, 6.236], [7.642, 6.348, 12.72], [4.558, 2.307, 9.709], [2.479, 10.414, 12.768], [6.336, 0.711, 5.333], [3.594, 9.183, 14.843], [3.046, 5.611, 10.978], [6.229, 2.314, 7.372], [1.54, 5.367, 19.167], [1.603, 3.92, 12.666], [0.662, 1.818, 6.846], [0.393, 9.435, 6.239], [3.767, 2.085, 8.307], [6.037, 2.273, 5.775], [2.039, 2.406, 6.27], [8.977, 3.139, 8.044], [6.831, 1.205, 8.373], [1.3, 10.374, 11.653], [0.237, 0.528, 5.94], [6.647, 10.227, 7.752], [4.456, 2.57, 5.634], [3.451, 2.866, 6.89], [9.144, 9.163, 11.703], [1.895, 8.942, 5.798], [1.724, 4.664, 11.19], [9.952, 2.892, 6.761], [6.951, 3.549, 5.263], [3.434, 4.455, 7.172], [9.718, 8.455, 5.646], [8.378, 7.651, 6.181], [4.792, 3.898, 9.919], [1.815, 3.623, 9.959], [3.227, 8.516, 6.652], [10.36, 10.047, 12.315], [0.153, 5.259, 11.12], [9.783, 7.675, 12.089], [3.613, 6.975, 6.325], [5.823, 3.612, 16.028], [5.754, 6.083, 10.901], [6.135, 9.835, 6.255], [8.336, 6.633, 10.098], [0.512, 7.299, 9.091], [7.798, 9.526, 12.459], [0.296, 9.447, 7.852], [5.799, 5.492, 6.629], [7.348, 5.946, 11.185], [1.579, 9.38, 10.379], [1.386, 0.067, 23.207], [5.221, 8.821, 22.728], [5.28, 3.67, 13.624], [0.017, 0.07, 24.68], [10.257, 6.197, 17.169], [9.223, 1.816, 24.307], [1.385, 7.067, 23.206], [9.223, 8.815, 24.31], [0.524, 0.487, 17.888], [4.075, 2.258, 16.981], [1.898, 0.18, 21.156], [8.698, 0.511, 19.375], [5.266, 7.07, 24.686], [7.526, 5.418, 20.665], [8.078, 0.066, 24.735], [2.978, 5.511, 20.708], [2.498, 1.817, 22.923], [0.216, 7.127, 19.086], [4.802, 7.306, 16.773], [3.884, 4.887, 17.499], [0.018, 7.069, 24.68], [8.077, 3.567, 24.734], [3.97, 8.815, 24.311], [6.634, 7.067, 23.212], [9.22, 7.094, 14.808], [10.47, 5.322, 22.723], [5.18, 3.388, 18.342], [7.746, 1.817, 22.924], [4.073, 10.023, 20.314], [6.633, 10.442, 21.03], [5.66, 8.718, 20.387], [1.385, 3.567, 23.206], [2.382, 8.818, 20.408], [8.077, 7.066, 24.737], [5.266, 0.068, 24.684], [7.746, 5.318, 22.923], [6.834, 8.672, 15.927], [3.458, 1.447, 20.811], [7.748, 8.816, 22.924], [5.266, 3.568, 24.686], [3.97, 5.316, 24.312], [3.954, 7.372, 20.526], [5.22, 1.82, 19.686], [3.97, 1.815, 24.313], [2.402, 1.153, 17.192], [9.056, 5.95, 19.552], [10.471, 8.821, 22.723], [5.22, 5.321, 22.729], [1.794, 3.641, 21.122], [0.017, 3.568, 24.678], [2.825, 3.568, 24.734], [6.697, 7.116, 21.141], [6.376, 8.245, 18.592], [7.212, 1.69, 20.105], [7.155, 2.747, 18.304], [6.635, 0.066, 23.212], [3.365, 10.011, 17.514], [1.415, 7.055, 21.037], [7.172, 3.471, 21.12], [2.826, 0.066, 24.735], [8.299, 4.535, 17.927], [10.47, 1.822, 22.721], [2.499, 8.817, 22.92], [0.252, 9.061, 20.0], [9.222, 5.316, 24.308], [6.634, 3.567, 23.212], [5.219, 1.822, 22.728], [1.006, 3.442, 19.275], [7.272, 6.19, 16.776], [2.824, 7.066, 24.733], [3.128, 8.287, 16.651], [2.498, 5.317, 22.922], [4.546, 1.117, 14.301], [0.91, 6.579, 13.919], [9.788, 2.914, 11.848], [8.671, 3.722, 16.112], [0.933, 8.482, 16.007], [2.601, 4.611, 16.538], [2.433, 1.937, 19.192], [2.107, 6.264, 16.129], [6.843, 10.216, 14.418], [9.638, 4.706, 13.619], [9.587, 3.446, 19.039], [9.933, 10.007, 18.758], [0.004, 2.36, 14.339], [2.032, 7.97, 18.51], [1.487, 3.428, 17.198], [3.176, 3.931, 15.052], [2.133, 0.893, 15.242], [0.384, 6.981, 15.759], [9.474, 8.583, 17.979], [9.836, 6.513, 13.323], [8.91, 2.216, 15.17], [4.663, 2.92, 14.95], [7.168, 4.995, 14.602], [4.174, 4.185, 19.963], [6.593, 5.024, 18.982], [8.627, 0.741, 15.832]]}, "structure_after_r2SCAN": {"cell_angstrom": [10.5, 10.5, 30.0], "elements": "O O Si Si O O O O O Si O O O Si Si Si O O Si O Si O O Si O Si O Si O O O O O O O Si Si O Si O Si Si Si O O O Si Si O Si O O O O Si O O Si O O O O O O Si O O O O O Si O Hf O O O O Hf Hf Hf O O O O O Hf O Hf O Hf O O O O Hf Hf O O Hf O O O Hf Hf Hf O O O O Hf O O Hf O O Hf Hf O O O O O O O O Hf O Hf O O O O Hf O O O Hf Hf O Hf O O Hf O O O O O O V O O La O O V O O O O O V O V V V La O O O", "tags": "01011100010100111110101100111011011000000010000101000001101110110101001122121222111121212111222212121112122211222112112212211112111212212221121211111111111111111111111111", "positions_angstrom": [[4.548, 9.423, 6.305], [9.791, 3.727, 9.264], [1.286, 8.733, 8.914], [1.838, 1.98, 9.839], [7.794, 2.032, 14.018], [3.355, 1.649, 10.541], [8.358, 1.677, 8.475], [8.595, 7.397, 7.768], [8.01, 4.345, 7.58], [4.47, 5.486, 10.109], [7.079, 8.586, 5.815], [1.029, 1.242, 11.0], [4.397, 6.359, 8.692], [4.321, 5.8, 7.195], [3.175, -0.171, 14.246], [6.411, 7.228, 17.016], [9.157, 8.977, 10.076], [7.889, 4.333, 10.976], [9.474, 4.054, 10.78], [0.946, 1.65, 8.457], [9.319, 7.561, 9.231], [2.76, 8.645, 8.226], [5.95, 1.455, 9.727], [0.127, 3.298, 13.087], [8.089, 6.135, 5.589], [7.242, 4.876, 6.236], [7.71, 6.188, 12.72], [4.566, 2.308, 9.708], [2.533, 10.255, 12.734], [6.336, 0.711, 5.333], [3.563, 8.849, 14.772], [3.05, 5.585, 10.971], [6.229, 2.314, 7.372], [1.585, 5.012, 19.072], [1.616, 3.831, 12.627], [0.662, 1.818, 6.846], [0.393, 9.435, 6.239], [3.767, 2.085, 8.307], [6.037, 2.273, 5.775], [2.039, 2.406, 6.27], [8.977, 3.139, 8.044], [6.831, 1.205, 8.373], [1.326, 10.309, 11.662], [0.237, 0.528, 5.94], [6.647, 10.227, 7.752], [4.456, 2.57, 5.634], [3.451, 2.866, 6.89], [9.182, 9.073, 11.732], [1.895, 8.942, 5.798], [1.731, 4.629, 11.188], [9.952, 2.892, 6.761], [6.951, 3.549, 5.263], [3.434, 4.455, 7.172], [9.718, 8.455, 5.646], [8.378, 7.651, 6.181], [4.804, 3.9, 9.892], [1.818, 3.597, 9.949], [3.227, 8.516, 6.652], [10.384, 9.987, 12.318], [0.154, 5.216, 11.132], [9.828, 7.594, 12.118], [3.613, 6.975, 6.325], [5.905, 3.273, 15.995], [5.77, 6.056, 10.907], [6.135, 9.835, 6.255], [8.342, 6.591, 10.094], [0.512, 7.299, 9.091], [7.821, 9.376, 12.479], [0.296, 9.447, 7.852], [5.799, 5.492, 6.629], [7.367, 5.874, 11.173], [1.594, 9.344, 10.372], [1.292, -0.322, 23.146], [5.127, 8.432, 22.666], [5.352, 3.307, 13.579], [-0.077, -0.318, 24.618], [10.306, 5.866, 17.078], [9.129, 1.428, 24.246], [1.291, 6.678, 23.144], [9.129, 8.426, 24.248], [0.601, 0.096, 17.896], [4.143, 1.904, 16.94], [1.866, -0.194, 21.094], [8.704, 0.128, 19.316], [5.172, 6.681, 24.624], [7.556, 5.046, 20.624], [7.984, -0.322, 24.674], [2.971, 5.141, 20.692], [2.404, 1.428, 22.862], [0.238, 6.749, 19.025], [4.828, 6.936, 16.672], [3.922, 4.536, 17.441], [-0.076, 6.681, 24.619], [7.983, 3.179, 24.673], [3.876, 8.427, 24.25], [6.54, 6.678, 23.151], [9.25, 6.909, 14.81], [10.376, 4.934, 22.661], [5.193, 3.017, 18.344], [7.652, 1.428, 22.862], [4.048, 9.639, 20.24], [6.607, 10.042, 20.973], [5.632, 8.323, 20.331], [1.291, 3.178, 23.145], [2.36, 8.44, 20.384], [7.983, 6.677, 24.675], [5.172, -0.32, 24.623], [7.652, 4.929, 22.861], [6.879, 8.332, 15.919], [3.451, 1.045, 20.787], [7.654, 8.428, 22.862], [5.172, 3.18, 24.625], [3.876, 4.928, 24.251], [3.929, 6.988, 20.505], [5.229, 1.446, 19.674], [3.876, 1.427, 24.251], [2.479, 0.789, 17.179], [9.066, 5.586, 19.472], [10.377, 8.433, 22.662], [5.126, 4.933, 22.667], [1.738, 3.278, 21.065], [-0.077, 3.18, 24.617], [2.731, 3.179, 24.673], [6.666, 6.716, 21.08], [6.359, 7.849, 18.544], [7.21, 1.298, 20.091], [7.169, 2.363, 18.283], [6.541, -0.323, 23.151], [3.465, 9.657, 17.437], [1.378, 6.651, 20.966], [7.146, 3.101, 21.066], [2.732, -0.322, 24.673], [8.296, 4.145, 17.89], [10.376, 1.433, 22.66], [2.405, 8.429, 22.858], [0.235, 8.66, 19.966], [9.128, 4.928, 24.247], [6.54, 3.179, 23.151], [5.125, 1.434, 22.667], [1.052, 3.095, 19.196], [7.294, 5.822, 16.721], [2.73, 6.678, 24.672], [3.164, 7.942, 16.587], [2.404, 4.929, 22.86], [4.6, 0.775, 14.318], [0.916, 6.346, 13.859], [9.801, 2.833, 11.77], [8.751, 3.39, 16.06], [0.989, 8.179, 15.982], [2.638, 4.274, 16.484], [2.49, 1.586, 19.147], [2.149, 5.919, 16.031], [6.904, 9.95, 14.485], [9.637, 4.524, 13.614], [9.637, 3.093, 18.959], [9.957, 9.63, 18.717], [0.102, 2.168, 14.226], [2.066, 7.631, 18.463], [1.554, 3.056, 17.116], [3.258, 3.588, 15.01], [2.161, 0.582, 15.233], [0.432, 6.686, 15.706], [9.509, 8.224, 17.904], [9.817, 6.368, 13.304], [9.041, 1.922, 15.099], [4.738, 2.586, 14.928], [7.222, 4.661, 14.553], [4.139, 3.812, 19.92], [6.603, 4.65, 18.951], [8.814, 0.428, 15.749]]}, "run_times": ["melt and quench of 2 cells with the learned potential PET-MAD, 64 runs (170 atoms): 3,049 to 9,246 s each on 4 vCPUs (AMD EPYC).", "r²SCAN relaxation, 128 runs (170 atoms): 120 to 1,245 s each on 16 vCPUs (AMD EPYC, Intel Xeon).", "HSE06 single point, 4 runs (170 atoms): 857 to 1,393 s each on 16 vCPUs (AMD EPYC, Intel Xeon)."]}